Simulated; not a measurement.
{"formula": "Sr14Sn3P12", "space_group": "R3", "property": "relaxed structure and formation energy", "method": {"name": "r²SCAN+rVV10", "program": "dft", "known_error": "On compounds with a large volume per atom in our tests, it missed measured formation enthalpies by 0.06 eV per atom and volumes by 1.7% on average. Its competing phases and elements may have used one too. Put on one zero, their energies agreed within 0.13 meV per atom in nine of ten, but about one magnetic run in fifty ended in another state."}, "notes": ["A learned potential took the relaxation's first steps, and DFT finished it. No distortion of lower symmetry was looked for, except any that an order of spins or orbitals brings, so the crystal may be unstable against one.", "The values with spin–orbit coupling rest on a further run, with no atom moved. All the others leave it out.", "The hull is built from a list of measured and predicted phases of these elements, in the same method. Most of those were relaxed by a learned potential and then loosely by DFT, which in a few left the potential's cell as it was.", "A label such as Sr1 counts that element's sites, in the structure's order.", "Our list of phases has no other structure of this formula, so none was compared.", "The gap in r²SCAN+rVV10 is typically 20 to 30% too narrow, by our tests."], "values": {"formation_energy_eV_per_atom": -1.183, "energy_above_hull_meV_per_atom": 0, "cohesive_energy_eV_per_atom": 3.95, "band_gap_eV": 1.37, "gap_is_direct": false, "least_direct_gap_eV": 1.38, "density_g_per_cm3": 4.07, "volume_Å3_per_atom": 27.47, "magnetic_order": "none", "formation_energy_with_spin_orbit_eV_per_atom": -1.182, "band_gap_with_spin_orbit_eV": 1.37, "least_direct_gap_with_spin_orbit_eV": 1.38, "dimensions_of_bonding": 3, "is_polar": true, "nearest_neighbours_Å": {"Sn–P": 2.53, "Sr–P": 3.01}, "neighbours": {"Sr1 and Sr3": "6 P at 3.01 to 3.49 Å", "Sr2": "6 P (3 at 3.14 and 3 at 3.24 Å) and 1 Sn at 3.18 Å [SrP₆ octahedron, angles 79 to 108°]", "Sr4": "6 P at 3.09 to 3.38 Å and 1 Sn at 3.34 Å [SrP₆ octahedron, angles 78 to 112°]", "Sr5": "6 P at 3.04 to 3.49 Å [SrP₆ octahedron, uneven bonds, angles 82 to 107°]", "Sr6": "6 P at 3.02 to 3.48 Å", "Sn1": "3 P at 2.56 Å, 1 Sn at 2.82 Å and 1 Sr at 3.18 Å [SnP₃, with angles of 107°]", "Sn2": "3 P at 2.53 Å and 1 Sn at 2.82 Å [SnP₃, with angles of 116°]", "Sn3": "3 P at 2.67 Å [SnP₃ trigonal pyramid]", "P1": "8 Sr at 3.05 to 3.49 Å", "P2 and P4": "1 Sn at 2.56 to 2.67 Å and 7 Sr at 3.04 to 3.49 Å", "P3": "1 Sn at 2.53 Å and 6 Sr at 3.01 to 3.37 Å"}, "shortest_distances_of_other_pairs_Å": {"Sr–Sr": 3.51}, "lowest_mixture_of_other_formulas": [{"formula": "Sr5P4", "space_group": "Cmce", "share_of_atoms": 0.621, "formation_energy_eV_per_atom": -1.302, "structure_is_by_analogy": true}, {"formula": "SrSnP", "space_group": "P4/nmm", "share_of_atoms": 0.31, "formation_energy_eV_per_atom": -0.893, "structure_is_from": "the Materials Project"}, {"formula": "SrP", "space_group": "P-62m", "share_of_atoms": 0.069, "formation_energy_eV_per_atom": -1.258, "structure_is_from": "the Materials Project"}], "energy_above_that_mixture_meV_per_atom": -11}, "structure": {"cell": {"a": 12.744, "c": 16.995}, "sites": [["Sr", "3a", 0, 0, 0], ["Sr", "3a", 0, 0, 0.2118], ["Sr", "9b", 0.0399, 0.4432, 0.8239], ["Sr", "9b", 0.0445, 0.5955, 0.0867], ["Sr", "9b", 0.0445, 0.5937, 0.5816], ["Sr", "9b", 0.0697, 0.4749, 0.3408], ["Sn", "3a", 0, 0, 0.3988], ["Sn", "3a", 0, 0, 0.565], ["Sn", "3a", 0, 0, 0.7926], ["P", "9b", 0.161, 0.71, 0.7677], ["P", "9b", 0.1689, 0.465, 0.0084], ["P", "9b", 0.1701, 0.7183, 0.2617], ["P", "9b", 0.1722, 0.4582, 0.5268]], "relaxed_in": "r²SCAN+rVV10", "before_relaxation": {"source": "a guess, made by putting other elements into another crystal's structure, and relaxing or resizing it with learned potentials", "space_group": "R3", "cell": {"a": 12.811, "c": 17.057}, "sites": [["Sr", "3a", 0, 0, 0], ["Sr", "3a", 0, 0, 0.2128], ["Sr", "9b", 0.0389, 0.4445, 0.8241], ["Sr", "9b", 0.0426, 0.5924, 0.0858], ["Sr", "9b", 0.0434, 0.593, 0.5812], ["Sr", "9b", 0.0672, 0.4741, 0.3401], ["Sn", "3a", 0, 0, 0.4001], ["Sn", "3a", 0, 0, 0.5669], ["Sn", "3a", 0, 0, 0.7926], ["P", "9b", 0.1606, 0.7089, 0.7673], ["P", "9b", 0.1703, 0.466, 0.0081], ["P", "9b", 0.1709, 0.7179, 0.2626], ["P", "9b", 0.1719, 0.4588, 0.5269]]}}, "notes_on_the_results": {"notes": ["Through its 6 P, each Sr shares faces with 4 to 5 Sr and 0 to 1 Sn, edges with 5 to 6 Sr and 0 to 1 Sn, and corners with 12 to 15 Sr (Sr–P–Sr 115 to 167°) and 0 to 4 Sn. Through their 3 P, Sn1 and Sn3 each share a face with 1 Sr, edges with 3 Sr, and corners with 12 Sr. Through its 3 P, Sn2 shares edges with 3 Sr, and corners with 12 Sr.", "The formation energy is relative to fcc Sr (ferromagnetic in r²SCAN+rVV10, unlike the real metal; the moments lower that metal by about 8 meV per Sr atom), grey Sn and black P (measured enthalpies usually start from red P or else from white P, which lies higher).", "The relaxed crystal is itself among the listed phases, one built by analogy with a form of Sr₁₄Sn₃As₁₂.", "No moments survive from a start with parallel spins.", "The band gap is indirect, from a point near k = (0.32, −0.27, 0.72) to a point near k = (0.06, −0.04, 0.74). At their nearest, the two edges' k-points lie 0.14 Å⁻¹ apart. The least direct gap lies at a point near k = (0.04, 0.02, 0.68). Here k is in the reciprocal axes of the conventional cell."]}, "run_times": {"relaxation_and_ground_state": ["The learned potential PET-MAD, first guess at the structure, which DFT may not use (29 atoms): 11 s on 4 vCPUs (Intel Xeon).", "r²SCAN+rVV10 single point, 3 runs (29 atoms): from 12 s (3×3×3 k-mesh) to 42 s (3×3×3 k-mesh, spin-polarised) on 16 vCPUs (AMD EPYC), summing to 73 s.", "r²SCAN+rVV10 relaxation (29 atoms, 3×3×3 k-mesh, 6 steps): 35 s on 16 vCPUs (AMD EPYC).", "r²SCAN+rVV10 single point with band energies, 3 runs (29 atoms, 3×3×3 k-mesh): from 26 s (bands at 21 k-points) to 46 s (bands at 41 k-points) on 16 vCPUs (AMD EPYC), summing to 1.9 min.", "r²SCAN+rVV10+SOC single point with band energies (29 atoms, 3×3×3 k-mesh, bands at 11 k-points): 64 s on 16 vCPUs (AMD EPYC).", "Together these used 77 vCPU-minutes."]}}